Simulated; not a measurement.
{"formula": "Ba3Rh2In", "space_group": "P2_1/c", "property": "Bader charges", "method": {"name": "r²SCAN, with Bader's analysis of the density", "program": "our DFT code", "known_error": "In our tests on over 100 crystals, our DFT code's and VASP's mean charges of an element differed by 0.01 e in the median, and by about 0.3 e at most, in perchlorates, where our DFT code's match a calculation with all the electrons."}, "notes": ["Sites are numbered by element in the order of the structure's list, and are given only where an element's atoms differ by 0.05 e or more.", "A Bader charge is not an oxidation state: in a salt it's usually smaller, and in an alloy it also counts how the atoms share the space.", "Our own script averages the atoms' charges, and gives any maximum of the density on a bond between two like atoms of a non-metal or metalloid to those atoms.", "Electrons between the atoms, as in an electride, count as an atom's unless the density has a maximum there."], "values": {"mean_charges_e": {"Ba": 1.04, "Rh": -1.45, "In": -0.2}, "charges_of_unlike_sites_e": {"Ba1": 1.08, "Ba2": 1.05, "Ba3": 0.98, "Rh1": -1.55, "Rh2": -1.36}, "mean_basin_volumes_Å3": {"Ba": 32.0, "Rh": 34.6, "In": 33.9}}, "structure": {"cell": {"a": 9.503, "b": 8.478, "c": 13.424, "beta": 132.54}, "sites": [["Ba", "4e", 0.2096, 0.1567, 0.0519], ["Ba", "4e", 0.2269, 0.0213, 0.7613], ["Ba", "4e", 0.2548, 0.536, 0.8422], ["Rh", "4e", 0.0372, 0.6725, 0.347], ["Rh", "4e", 0.4624, 0.0542, 0.6896], ["In", "4e", 0.325, 0.7606, 0.6021]], "relaxed_in": "r²SCAN", "starting_structure": "a calculated one from the Alexandria database"}, "ground_state": {"method": "r²SCAN", "program": "our DFT code", "energy_above_hull_meV_per_atom": 38, "magnetic_order": "none"}, "run_times": {"this_property": ["Our DFT code, r²SCAN single point with Bader charges (24 atoms, 120 k-points): 85 s on 16 vCPUs (Intel Xeon)."]}}